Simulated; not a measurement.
{"formula": "Sc8Ni2Al", "space_group": "C2/m", "property": "altermagnetism and spin splitting", "method": {"name": "r²SCAN", "program": "dft", "known_error": "Its classing of a given order agreed with a second analysis for all 137 antiferromagnets in our tests, so it is as sure as the calculated order and structure."}, "notes": ["The remaining notes are on the crystal's structure and ground state.", "r²SCAN can give a metal moments that are too large, or that the real one lacks, and can choose the wrong order."], "values": {"is_altermagnet": false, "largest_spin_moment_within_a_sphere_μB": 0.41}, "structure": {"cell": {"a": 16.444, "b": 3.299, "c": 8.665, "beta": 99.84}, "sites": [["Sc", "4i", 0.1605, 0, 0.5129], ["Sc", "4i", 0.1755, 0, 0.8913], ["Sc", "4i", 0.3616, 0, 0.8147], ["Sc", "4i", 0.4732, 0, 0.3105], ["Ni", "4i", 0.2603, 0, 0.277], ["Al", "2a", 0, 0, 0]], "relaxed_in": "r²SCAN", "starting_structure": "a calculated one from the Alexandria database"}, "ground_state": {"method": "r²SCAN", "program": "dft", "energy_above_hull_meV_per_atom": 74, "magnetic_order": "antiferromagnetic"}, "notes_on_the_results": {"notes": ["In the calculated order, spins are parallel out to 4.63 Å, and opposed in all of the Sc4–Sc4 pairs at 5.60 Å and in all at 6.50 Å. An element's sites are numbered as they come in the structure. The real crystal's pattern can be another.", "It isn't an altermagnet, since a translation takes one spin's atoms to the other's, which makes the two spins' bands the same at every k-point. None of the orders that were searched is one."]}}